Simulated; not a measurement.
{"formula": "MnCr2HfS6", "space_group": "R3", "property": "Bader charges", "method": {"name": "r²SCAN, with Bader's analysis of the density", "program": "our DFT code", "known_error": "In our tests on over 100 crystals, our DFT code's and VASP's mean charges of an element differed by 0.01 e in the median, and by about 0.3 e at most, in perchlorates, where our DFT code's match a calculation with all the electrons."}, "notes": ["A Bader charge is not an oxidation state: in a salt it's usually smaller, and in an alloy it also counts how the atoms share the space.", "Our own script averages the atoms' charges, and gives any maximum of the density on a bond between two like atoms of a non-metal or metalloid to those atoms.", "The values leave out spin–orbit coupling.", "The remaining notes are on the crystal's structure and ground state.", "r²SCAN can choose the wrong magnetic order, or give one to a crystal that really has none."], "caution": "The crystal's structure or ground state is in some doubt; see the notes after the results.", "structure": {"cell": {"a": 6.177, "c": 16.871}, "sites": [["Mn", "3a", 0, 0, 0], ["Cr", "3a", 0, 0, 0.1916], ["Cr", "3a", 0, 0, 0.6919], ["Hf", "3a", 0, 0, 0.5035], ["S", "9b", 0.0302, 0.6866, 0.2678], ["S", "9b", 0.0301, 0.3469, 0.7668]], "relaxed_in": "r²SCAN", "starting_structure": "a calculated one from the Alexandria database"}, "values": {"mean_charges_e": {"Mn": 1.31, "Cr": 1.42, "Hf": 2.25, "S": -1.07}, "mean_basin_volumes_Å3": {"Mn": 11.0, "Cr": 9.9, "Hf": 12.2, "S": 23.8}}, "ground_state": {"method": "r²SCAN", "program": "our DFT code", "energy_above_hull_meV_per_atom": 101, "magnetic_order": "ferrimagnetic"}, "notes_on_the_results": {"notes": ["The remaining notes are on the crystal's structure and ground state.", "Without a U, the gap in r²SCAN of a compound with moments on an open d shell can be several times too narrow."]}, "run_times": {"this_property": ["Our DFT code, r²SCAN single point with Bader charges (10 atoms, 6×6×6 k-mesh, spin-polarised): 79 s on 4 vCPUs (AMD EPYC)."]}}